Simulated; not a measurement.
{"property": "binding energies and charge levels of a defect pair", "host": "silicon", "formula": "Si", "space_group": "Fd-3m", "defect": "Al on a site of Si next to Ge on a site of Si", "symbol": "Al_Si–Ge_Si", "method": "The defects' values and the gaps are calculated by DFT, and not measured. The main ones are the hybrid HSE06's, with r²SCAN's beside them where those were obtained. The program is the DFT code, a plane-wave PAW code, at 420 eV, with one mean-value k-point in each supercell. In every functional the cell is held at r²SCAN's lattice, and the host's sites and the distances between them are r²SCAN's. At each charge r²SCAN relaxed many starts in the small cell (sites, bonds made or broken, spins and random moves), and the best of those in the main cell. HSE06 then relaxed the best few at the charges that might be stable, with further starts where a carrier might settle on one atom. In the main cell the lowest states' energies add r²SCAN's change from that k-point to a 2×2×2 mesh. Charged cells have Kumagai and Oba's correction (Phys. Rev. B 89, 195205), by our own code, with the static permittivity. Band edges are the perfect crystal's in the same functional, a hybrid's from a coarse mesh plus r²SCAN's change to a fine one, and they aren't shifted to the measured gap. As a check of the size, r²SCAN's lowest structures were relaxed again in the large cell. There is no spin–orbit coupling, dispersion term or vibrational energy. Each run's spin is collinear and fixed. Open shells with no net spin were tried only on dangling bonds in a covalent crystal, or where some moments had turned over by themselves. Holes on separate anions were mostly tried only with parallel spins, so their net spin is undecided.", "known_error": "Against 60 measured levels of pairs, most of them in Si and none a deep one in an oxide, this method's HSE06 missed by 0.09 eV on average and by at most 0.42, so close levels or spins may be in the wrong order, and 14 of the 60 came out metastable or at or beyond a band's edge. Against 18 measured binding energies HSE06 missed by 0.21 eV on average and by at most 0.74, nearly always binding too strongly. Other functionals' values weren't checked against measurements. Levels in wide-gap oxides and nitrides are probably less sure, since they move with the share of exact exchange. The large cell moved about 95% of r²SCAN's levels and bindings by 0.09 eV or less, though it tends to move a layered host's further. Searching 61 defects again, with three times the random moves, found a lower state in HSE06 for 5 of them, by 0.2 to 0.5 eV, and at 7 of 183 stable charges.", "definitions": "The two parts are nearest neighbours of their kinds of site, and an interstitial lies beside its partner or on an atom beside it. A binding energy is the separate parts' energy less the pair's, so it's positive where they attract. At a fixed charge the parts share it in the cheapest way that their counted states allow, which may leave a hole (h⁺) or an electron (e⁻) to the crystal. At a given Fermi level each has its own stable charge, and electrons come and go at that level. A neutral defect is the lowest of its neutral state and its charged ones with their carriers given to the crystal, at the band's edge or self-trapped. Each charge has the lowest sites, shape and spin that were found for it, so a level may join states on unlike sites. Levels are thermodynamic. Stable charges, structures and unlabelled values are HSE06's. A level at or just beyond an edge is of a localised state, and may lie inside the real gap, above all where HSE06's is too narrow. Another functional's values are for the same charges, from its own valence band, and may lie outside its own gap. They're left out where no such state was obtained in it, or its lowest isn't counted. A state isn't counted if a carrier has over 30% of its weight spread on the far half of the atoms, so shallow, hydrogen-like levels are missing, and such a donor or acceptor shows as charged across the gap. Nor is one in which the host breaks down at an extreme charge, by joining its anions with more holes than the parts bring or by further atoms leaving their sites, though most that have a milder charge's shape do count, as do most pairs with v_O at +2. Such states weren't searched in full. A state's energy is its cell's less the perfect cell's, with its electrons exchanged at the valence band's top and no reservoir for its atoms. Its nearest atoms are in Å from its middle. An atom's moment is the spin in its share of the cell, which can be a neighbour's dangling bond's. A small v is a vacancy.", "notes_with_values_in_HSE06_unless_they_name_another_method": [], "band_gap_eV": {"HSE06": 1.14, "r2SCAN": 0.77}, "binding_energies": {"at_fixed_charge": [{"reaction": "Al_Si(-1) + Ge_Si(0) → Al_Si–Ge_Si(-1)", "binding_eV": {"HSE06": 0.05, "r2SCAN": 0.07, "r2SCAN_in_the_large_cell": 0.07}}], "by_fermi_level_in_HSE06": [{"fermi_level": "the valence band's top", "reaction": "Al_Si(-1) + Ge_Si(0) → Al_Si–Ge_Si(-1)", "binding_eV": {"HSE06": 0.05}}, {"fermi_level": "mid-gap", "reaction": "Al_Si(-1) + Ge_Si(0) → Al_Si–Ge_Si(-1)", "binding_eV": {"HSE06": 0.05}}, {"fermi_level": "the conduction band's bottom", "reaction": "Al_Si(-1) + Ge_Si(0) → Al_Si–Ge_Si(-1)", "binding_eV": {"HSE06": 0.05}}], "between_neutral_defects_in_HSE06": {"binding_eV": {"HSE06": 0.05}, "with_their_carriers_in_the_crystal": ["Al_Si–Ge_Si(-1)", "Al_Si(-1)"]}, "further_apart_in_r2SCAN": {"charge": -1, "about": "Some pairings beyond nearest neighbours, on the nearest pair's kinds of site, each relaxed once at its spin, with no search. A negative energy means that it's bound more strongly.", "pairings": [{"sites_apart_Å": 3.85, "energy_above_the_nearest_pair_eV": {"r2SCAN": 0.08}}, {"sites_apart_Å": 4.52, "energy_above_the_nearest_pair_eV": {"r2SCAN": 0.06}}, {"sites_apart_Å": 5.45, "energy_above_the_nearest_pair_eV": {"r2SCAN": 0.06}}]}}, "stable_charges_in_HSE06": [-1], "charge_transition_levels": [], "parts_alone": {"Al_Si": {"stable_charges_in_HSE06": [-1], "charge_transition_levels": []}, "Ge_Si": {"stable_charges_in_HSE06": [0], "charge_transition_levels": []}}, "states": [{"method": "HSE06, with r²SCAN's change to the finer mesh in its energy", "charge": -1, "stable_for_fermi_levels_eV": [0.0, 1.14], "net_spin_μB": 0, "structure": "One Ge lies on a 4-fold site of Si, with 3 Si at 2.38 Å and 1 Al at 2.43 Å. One Al lies on a 4-fold site of Si, with 3 Si at 2.41 Å and 1 Ge at 2.43 Å. Those two atoms are 2.43 Å apart.", "energy_eV": {"HSE06": -3559.763}, "of_which_Kumagai_Oba_correction_eV": 0.092, "nearest_atoms": ["Ge 0.70 -0.70 -0.70", "Al -0.70 0.70 0.70", "Si 2.07 -2.07 0.68", "Si -0.68 -2.07 -2.07", "Si 2.07 0.68 -2.07", "Si 0.72 2.08 2.08", "Si -2.08 2.08 -0.72", "Si -2.08 -0.72 2.08"]}], "search": {"charges_tried": [-3, -2, -1, 0, 1], "r2SCAN_relaxations_in_the_small_cell": 150, "r2SCAN_relaxations_in_the_main_cell": 5, "HSE06_relaxations": 1}, "host_crystal": {"lattice": "relaxed in r²SCAN", "primitive_cell_Å": ["0.0000 2.7221 -2.7221", "-2.7221 -2.7221 0.0000", "0.0000 2.7221 2.7221"], "atoms_Å": ["Si -2.0415 0.6805 -2.0416", "Si -0.6805 2.0416 2.0416"], "static_permittivity_in_r2SCAN_xx_yy_zz": [11.7, 11.7, 11.7], "supercells": {"small": {"atoms": 64, "nearest_image_Å": 10.9}, "main": {"atoms": 216, "nearest_image_Å": 16.3, "matrix": [[-3, -6, -3], [-3, 0, 3], [-3, 0, -3]], "k_point": [0.23, -0.23, -0.25]}, "large": {"atoms": 512, "nearest_image_Å": 21.8}}}, "run_times": ["search of many r²SCAN relaxations, four at a time, in the small cell, 8 runs (64 atoms): 191 to 766 s each on 16 vCPUs (AMD EPYC).", "r²SCAN relaxation, in the main cell, 9 runs: 70 to 254 s each on 8 vCPUs (AMD EPYC, Intel Xeon).", "HSE06 band edges, in the primitive cell (2 atoms): 7 s on 32 vCPUs (AMD EPYC).", "r²SCAN band edges, in the primitive cell, 2 runs (2 atoms): 6 to 14 s each on 32 vCPUs (AMD EPYC).", "HSE06 relaxation, in the main cell, 2 runs: 7 to 8 s each on one H100.", "r²SCAN single point, in the main cell on 2×2×2 k-points, 6 runs: 87 to 117 s each on 16 vCPUs (AMD EPYC).", "r²SCAN single point, in the main cell: 55 s on 8 vCPUs (AMD EPYC).", "r²SCAN relaxation, in the large cell: 113 s on 32 vCPUs (AMD EPYC).", "r²SCAN relaxation, in the large cell: 8 s on one H100."]}